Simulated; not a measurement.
{"defect": "a vacancy of S", "passivant": "2 F", "place": "1.5 Å into the monolayer WS₂ from interface 1, monolayer WS₂ under amorphous HfO₂", "stack": "amorphous HfO₂ on monolayer WS₂", "series": ["the passivants of one S vacancy (at S7, a vacancy of S) in a stack of amorphous HfO₂ on monolayer WS₂, by the passivant", "2 F, at the vacancy that S7 leaves in a stack of amorphous HfO₂ on monolayer MoS₂, and in stacks of the same bonding, by the sheet's metal"], "model": "The clean cell has 198 atoms and is 12.7 × 11.0 Å in the plane. It repeats 6 Å of monolayer WS₂ and 13 Å of amorphous HfO₂, with no vacuum. The periodic stack alternates unstrained monolayer WS₂ with amorphous HfO₂, whose outermost O atoms are 11 Å apart, across van der Waals gaps. One S atom has a weak bond of 2.9 Å to an exposed Hf. The oxide's faces have 2.9 hydroxyl groups per nm². The oxide was melted and quenched alone, between flat walls, on the learned potential NEP89, and then annealed on the learned potential PET-MAD, while a restraint kept the film from polarising along the normal. This one was chosen from 8 that r²SCAN+rVV10 relaxed, by their energies, gaps, built-in fields and odd coordinations. It was made with Mo, of which W then replaced all. r²SCAN+rVV10 aged it by keeping whichever of 294 local disturbances lowered it without ordering the glass further, and relaxed its atoms and its period. It is one model of many possible local structures.", "method": "Plane-wave PAW DFT in our DFT code, with waves that fade out about a cutoff of 510 eV and end at 561, the one k-point (¼, ¼, ¼) and 0.01 eV of Gaussian smearing. The meta-GGA r²SCAN and the screened hybrid HSE06 each relaxed all the atoms, at a fixed lattice. In this stack r²SCAN has rVV10 and HSE06 has D3(BJ), and the others have no dispersion. In the model that corrects for periodic images, the sheet has its bulk crystal's permittivities over one layer's spacing, and a further 0.6 Å of vacuum, with smoothed edges, parts it from the insulator on each side. That width was fitted to the far atoms' potentials in 58 charged states of such stacks with glasses, and in five with h-BN. The learned potential PET-MAD, which knows no charge, relaxed 48 starts of the bare defect and 96 with the passivant, and proposed their forms. Rough neutral single points, and then the relaxed states' orbitals, suggested which charges could be stable with the Fermi level between about -0.2 and 2.3 eV on HSE06's scale below. No charge past ±4 was tried, nor past ±2 in a cell that differs from the clean one only by an O atom or an added H. r²SCAN relaxed the likeliest forms, and any that were built by rule, with the charge +2, +1, 0, −1, −2, −3 or −4 when bare and +2, +1, 0, −1, −2, −3 or −4 with the passivant. In each charge that the bare defect or the passivated one held, it also relaxed any new form among the lowest two that another learned potential found from those forms and 32 or more distortions. For the bare and the passivated defect that search had two rounds, whose starts and forms are counted together, repeats included. The second had more and other distortions, and handed up to twice as many forms to r²SCAN. HSE06 relaxed the lowest of them, and further starts. Each charge's lowest state was then solved again with a free spin and a search for lower electronic states. A charge counts only if it stays at the defect, and its periodic images are removed by this study's own solution of Komsa and Pasquarello's model for layered dielectrics. The single points are only of the charges that HSE06 holds. So small a cell can't show a shallow level. A layer's band edges are calculated apart, in the same functional on a k-mesh, and lined up by the potential at its inner atoms. They are the bulk material's, and lack a thin layer's confinement, though a monolayer's are those of the lone sheet. A crystal's have r²SCAN's shift from spin–orbit coupling, which nothing else has, and a glass's lie in the tails of its bands. No energy has vibrations or temperature.", "known_errors": "Against 10 measured activation energies of H₂'s reaction with dangling bonds and of the H's loss, with zero-point terms, HSE06 was 0.35 eV off on average (16% of their size). That missed our marks, but beat predicting no change between like cases. The others' mean misses were: HISS 0.36 eV (17%), r²SCAN 0.39 eV (18%). At the Si and Ge of a channel, its barriers counted from H₂ in the gas were on average 0.33 eV too low (21%), and its energies to free an H atom 0.48 eV too high (18%). Some of the measured barriers count from H₂ dissolved in the oxide, which could move that first error by 0.1 eV (6%) either way. Those are all in Si, SiGe, SiC or SiO₂, and no other material's, passivant's or step's energy was checked. r²SCAN's anharmonic X–H stretches were on average 2.6% from 12 measured ones, some of them on free surfaces. That failed our check, as it did no better between like cases than predicting no change. Against 10 measured levels of dangling bonds at Si and SiC under SiO₂, HSE06 was 0.58 eV off on average (28% of the gap). That failed our check, as it did no better between like cases than predicting no change. On Si its +1/0 levels were on average 0.31 eV too low (28%), and its 0/−1 levels 0.13 eV too high (12%). On SiC those of a C adatom over a second-layer C, which may not be the measured centre, were 2.01 eV too high (62%). Against 46 measured levels of main-group defects in bulk crystals, placed in the middle of such stacks' channels, HSE06 gave a value for 43, and was 0.13 eV off on average (7% of the gap). That missed our marks, but beat predicting no change between like cases. Against 24 measured levels of transition metals placed likewise, HSE06 was 0.18 eV off on average (13% of the gap). That passed our check. Against 9 measured levels in insulators, which are less surely assigned, HSE06 gave a value for 7, and was 0.54 eV off on average (8% of the insulator's calculated gap), mostly too low. That missed our marks, but beat predicting no change between like cases. Against 36 measured valence offsets at insulators, HSE06 was 0.73 eV off on average (36% of their size), mostly too low. That missed our marks, but beat predicting no change between like cases. HSE06's isotropic hyperfine couplings were a median of 22% from 9 measured ones. That missed our marks, but beat predicting no change between like cases. A 4×4 k-mesh moved r²SCAN's formation energies of seven defects by up to 0.03 eV (about 1%) in a stack on Si that is 12 Å wide, and a Si vacancy's by 0.18 eV (about 5%) in one of 11 Å. The search for forms had one round unless the method says two, and it can miss a lower one, above all in a glass. After one round, a harder search put some charge over 0.1 eV lower in r²SCAN in 18 of 70 random defects, by 0.55 eV on average (19% of those formation energies) and up to 1.3. After two, a third round did so in 8 of 50 others, by 0.47 eV on average (23% of those formation energies) and up to 1.0. A state with fewer than two unpaired electrons had our DFT code's light search for lower electronic states, and its standard one lowered none of 180 such states. In 139 defects, VASP's r²SCAN levels on the same structures differed by 0.02 eV on average (0.8% of the first layer's HSE06 gap). In 73 cases drawn at random, a wider search from another seed found a passivated form over 0.1 eV lower in r²SCAN for 21, by up to 3.44 eV (74% of its binding energy). In 69 cases, VASP's r²SCAN binding energy on the same structures differed by 0.03 eV on average (0.5%).", "notes": ["The lone interstitial: In HSE06's charge −1 it brings the new bonds Hf52–O143, Hf53–F199 and Hf58–O159.", "At a level outside the gap of monolayer WS₂, one of the two charges would in time give its carrier to those bands. It stays at the defect here, since this thin cell's gap is wider or its own atoms hold it.", "With the passivant: In r²SCAN charge −3 lies 1.30 eV lower, by its relaxation alone, once the defect has moved to a site nearby, which isn't counted here.", "With the passivant: In HSE06's charge +2, +1, 0, −1 and −2 the whole sheet has slid along the film, as only so small a cell allows. That is in its energy.", "With the passivant: In HSE06's charge +2 the stack's own anions have bonded to each other (O95–O160), which takes two holes. A level that makes such a bond may be the stack's own, and the search reaches it beside only some defects."], "conventions": "Edges, levels and orbitals count from each functional's own valence edge of monolayer WS₂, where that layer comes nearest to the bare defect, though a lone interstitial inside that layer counts from the edge at its own place. A built-in field makes that edge vary with depth, which moves any energy that changes the charge. A binding energy is what it takes to remove the passivant, and a reaction energy is negative where passivation gives energy off. An energy at an edge or at mid-gap has the Fermi level there in monolayer WS₂, and each defect in its lowest held charge. Atoms keep their numbers in the clean stack, added ones follow those, and z runs across the layers. Each near atom is at its periodic image nearest the defect, so a bond may cross the cell's edge. An IAO charge is an atom's charge in our DFT code's intrinsic atomic orbitals.", "band_edges_eV": {"HSE06": {"monolayer WS₂": {"valence": 0.0, "conduction": 2.07}, "amorphous HfO₂": {"valence": -1.26, "conduction": 4.3}}, "HISS": {"monolayer WS₂": {"valence": 0.0, "conduction": 2.15}, "amorphous HfO₂": {"valence": -1.71, "conduction": 4.65}}, "TASK": {"monolayer WS₂": {"valence": 0.0, "conduction": 1.78}, "amorphous HfO₂": {"valence": -0.72, "conduction": 4.6}}, "r²SCAN": {"monolayer WS₂": {"valence": 0.0, "conduction": 1.71}, "amorphous HfO₂": {"valence": -0.78, "conduction": 3.64}}}, "binding_energy_eV": {"against 2 free F atoms": {"with both in charge 0": {"HSE06": 7.27, "HISS": 7.03, "r²SCAN": 7.96}, "with both in charge −1": {"HSE06": 7.43, "HISS": 7.15, "r²SCAN": 8.04}, "with both in charge −2": {"HSE06": 7.63, "HISS": 7.3, "r²SCAN": 8.27}, "at the valence edge": {"HSE06": 7.97, "HISS": 7.91, "r²SCAN": 7.96}, "at mid-gap": {"HSE06": 7.27, "HISS": 7.03, "r²SCAN": 7.96}, "at the conduction edge": {"HSE06": 7.54, "HISS": 7.19, "r²SCAN": 8.06}}, "against 2 separate atoms of interstitial F, as found at one place 0.9 Å into the amorphous HfO₂": {"at the valence edge, where HSE06 gives that the charge −1": {"HSE06": 1.7, "r²SCAN": 0.65}, "at mid-gap, where HSE06 gives that the charge −1": {"HSE06": -1.06, "r²SCAN": -1.06}, "at the conduction edge, where HSE06 gives that the charge −1": {"HSE06": -2.86, "r²SCAN": -2.67}}}, "reaction_energy_at_mid-gap_eV": {"exchanging atoms with F₂ molecules": {"HSE06": -5.72, "HISS": -5.74, "r²SCAN": -6.23}, "from 2 HF, giving off H₂": {"HSE06": 0.09, "HISS": 0.34, "r²SCAN": -0.6}}, "effect on the gap of monolayer WS₂": {"bare, it has a deep level in the gap; with the passivant, it has a deep level in the gap": ["HSE06", "HISS", "TASK", "r²SCAN"]}, "lowest_held_charges_as_the_Fermi_level_rises_through_that_gap": {"bare": {"HSE06": ["0", "−1"], "HISS": ["0", "−1"], "TASK": ["0", "−1"], "r²SCAN": ["0", "−1"]}, "passivated": {"HSE06": ["+2", "0", "−1", "−2"], "HISS": ["+2", "0", "−1", "−2"], "TASK": ["+2", "0", "−1"], "r²SCAN": ["0", "−1", "−2"]}}, "charge_transition_levels_eV": {"bare": {"0/−1": {"HSE06": 1.53, "HISS": 1.48, "TASK": 1.54, "r²SCAN": 1.34}, "−1/−2": {"HSE06": 2.16, "HISS": 2.26, "TASK": 2.14, "r²SCAN": 1.92}}, "passivated": {"+2/+1, which are never the lowest together in HSE06": {"HSE06": 0.69, "HISS": 0.79, "TASK": 0.36}, "+2/0": {"HSE06": 0.35, "HISS": 0.44, "TASK": 0.01}, "+1/0, which are never the lowest together in HSE06": {"HSE06": 0.0, "HISS": 0.09, "TASK": -0.33, "r²SCAN": -0.22}, "0/−1": {"HSE06": 1.37, "HISS": 1.35, "TASK": 1.41, "r²SCAN": 1.25}, "−1/−2": {"HSE06": 1.95, "HISS": 2.11, "TASK": 1.96, "r²SCAN": 1.69}, "−2/−3": {"HSE06": 2.43, "HISS": 2.51, "TASK": 2.52, "r²SCAN": 2.13}}}, "agreement_of_the_functionals": {"spread_of_the_binding_energy_at_mid-gap": "0.93 eV, or 13% of HSE06's binding energy", "all_give_the_reaction_with_the_elements_one_sign": true}, "bare_at_mid-gap_in_HSE06": [{"charge": "0", "net_spin_moment_mu_B": 0, "atoms": [{"atom": "W20", "bonds_angstrom": {"S8": 2.369, "S11": 2.381, "S22": 2.386, "S21": 2.392, "S10": 2.395}, "iao_charge": 0.4, "iao_charge_in_the_clean_stack": 0.43}, {"atom": "W6", "bonds_angstrom": {"S8": 2.37, "S3": 2.384, "S28": 2.387, "S2": 2.391, "S27": 2.397}, "iao_charge": 0.4, "iao_charge_in_the_clean_stack": 0.43}, {"atom": "W17", "bonds_angstrom": {"S8": 2.373, "S40": 2.379, "S19": 2.392, "S18": 2.394, "S39": 2.404}, "iao_charge": 0.38, "iao_charge_in_the_clean_stack": 0.42}], "distances_across_the_defect_angstrom": {"W20–W17": 3.04, "W6–W17": 3.04, "W20–W6": 3.05}, "largest_move_of_a_host_atom_angstrom": {"within 5 Å": 0.15, "beyond": 0.09}, "localised_orbitals": [{"eV": 1.75, "spin": "both", "filling": 0.0, "share_on_the_near_atoms": 0.71, "largest_shares": {"W17": 0.21, "W20": 0.17, "W6": 0.16}}, {"eV": 1.78, "spin": "both", "filling": 0.0, "share_on_the_near_atoms": 0.73, "largest_shares": {"W6": 0.2, "W20": 0.19, "W17": 0.15}}], "included_correction_for_periodic_images_eV": 0.0}], "passivated_in_HSE06": [{"charge": "+2", "net_spin_moment_mu_B": 0, "atoms": [{"atom": "F199", "bonds_angstrom": {"W17": 2.172, "W20": 2.191, "W6": 2.205}, "bond_angles_degrees": [92.3, 92.7, 92.8], "iao_charge": -0.45}, {"atom": "F200", "bonds_angstrom": {"Hf69": 1.949}, "iao_charge": -0.54}, {"atom": "W20", "bonds_angstrom": {"F199": 2.191, "S22": 2.375, "S11": 2.376, "S8": 2.391, "S10": 2.391, "S21": 2.393}, "iao_charge": 0.58, "iao_charge_in_the_clean_stack": 0.43}, {"atom": "W6", "bonds_angstrom": {"F199": 2.205, "S3": 2.373, "S28": 2.382, "S2": 2.385, "S27": 2.391, "S8": 2.398}, "iao_charge": 0.58, "iao_charge_in_the_clean_stack": 0.43}, {"atom": "W17", "bonds_angstrom": {"F199": 2.172, "S40": 2.37, "S19": 2.378, "S39": 2.396, "S8": 2.398, "S18": 2.4}, "iao_charge": 0.58, "iao_charge_in_the_clean_stack": 0.42}, {"atom": "Hf74", "bonds_angstrom": {"O99": 1.961, "O139": 1.982, "O144": 2.051, "O98": 2.062, "O162": 2.067}, "iao_charge": 1.56, "iao_charge_in_the_clean_stack": 1.53}, {"atom": "O143", "bonds_angstrom": {"Hf67": 2.049, "Hf75": 2.059, "Hf52": 2.111}, "bond_angles_degrees": [104.1, 115.9, 139.5], "iao_charge": -0.77, "iao_charge_in_the_clean_stack": -0.79}, {"atom": "Hf75", "bonds_angstrom": {"O128": 1.98, "O166": 2.005, "O143": 2.059, "O139": 2.175, "O132": 2.247, "O99": 2.43, "O160": 2.452}, "iao_charge": 1.55, "iao_charge_in_the_clean_stack": 1.46}], "distances_across_the_defect_angstrom": {"W20–W17": 3.16, "W6–W17": 3.17, "W20–W6": 3.17}, "new_bonds_angstrom": {"W6–F199": 2.2, "W17–F199": 2.17, "W20–F199": 2.19, "Hf52–O143": 2.11, "Hf69–F200": 1.95, "Hf75–O99": 2.43, "Hf75–O132": 2.25, "Hf77–O160": 2.19, "O95–O160": 1.44}, "broken_bonds_angstrom": {"Hf74–O143": 3.28, "Hf75–O95": 3.32}, "largest_move_of_a_host_atom_angstrom": {"within 5 Å": 1.54, "beyond": 0.87}, "localised_orbitals": [{"eV": 1.71, "spin": "both", "filling": 0.0, "share_on_the_near_atoms": 0.54, "largest_shares": {"W20": 0.15, "W17": 0.14, "W6": 0.11, "W41": 0.05}}, {"eV": 1.84, "spin": "both", "filling": 0.0, "share_on_the_near_atoms": 0.68, "largest_shares": {"W6": 0.23, "W17": 0.12, "W20": 0.12, "F199": 0.06}}, {"eV": 1.87, "spin": "both", "filling": 0.0, "share_on_the_near_atoms": 0.66, "largest_shares": {"W20": 0.16, "W17": 0.16, "W6": 0.1, "F199": 0.1}}], "included_correction_for_periodic_images_eV": 0.23}, {"charge": "+1", "net_spin_moment_mu_B": 1, "atoms": [{"atom": "F199", "bonds_angstrom": {"W17": 2.163, "W20": 2.169, "W6": 2.215}, "bond_angles_degrees": [92.7, 93.0, 93.7], "iao_charge": -0.44}, {"atom": "F200", "bonds_angstrom": {"Hf69": 1.959}, "iao_charge": -0.55}, {"atom": "W20", "bonds_angstrom": {"F199": 2.169, "S11": 2.373, "S22": 2.374, "S21": 2.393, "S10": 2.393, "S8": 2.393}, "iao_charge": 0.58, "iao_charge_in_the_clean_stack": 0.43}, {"atom": "W6", "bonds_angstrom": {"F199": 2.215, "S3": 2.373, "S28": 2.382, "S2": 2.386, "S27": 2.392, "S8": 2.401}, "iao_charge": 0.58, "iao_charge_in_the_clean_stack": 0.43}, {"atom": "W17", "bonds_angstrom": {"F199": 2.163, "S40": 2.366, "S19": 2.379, "S18": 2.397, "S8": 2.399, "S39": 2.4}, "iao_charge": 0.57, "iao_charge_in_the_clean_stack": 0.42}, {"atom": "O160", "bonds_angstrom": {"Hf75": 2.123, "Hf69": 2.18, "Hf77": 2.305}, "bond_angles_degrees": [91.0, 101.4, 137.9], "iao_charge": -0.51, "iao_charge_in_the_clean_stack": -0.78}, {"atom": "O95", "bonds_angstrom": {"Hf52": 2.076, "Hf77": 2.119, "Hf75": 2.302}, "bond_angles_degrees": [91.1, 108.2, 123.4], "iao_charge": -0.71, "iao_charge_in_the_clean_stack": -0.81}], "distances_across_the_defect_angstrom": {"W20–W17": 3.16, "W6–W17": 3.17, "W20–W6": 3.18}, "new_bonds_angstrom": {"W6–F199": 2.21, "W17–F199": 2.16, "W20–F199": 2.17, "Hf69–F200": 1.96, "Hf77–O160": 2.31}, "largest_move_of_a_host_atom_angstrom": {"within 5 Å": 0.78, "beyond": 0.49}, "hirshfeld_spins": {"O160": 0.64, "O95": 0.28}, "hyperfine_couplings_MHz": [{"atom": "O160", "isotope": "O-17", "isotropic": -46.9, "principal_values": [-267.6, 63.2, 63.7]}, {"atom": "O95", "isotope": "O-17", "isotropic": -111.7, "principal_values": [-211.1, -62.4, -61.7]}, {"atom": "F200", "isotope": "F-19", "isotropic": 47.2, "principal_values": [-2.9, -2.2, 146.9]}, {"atom": "Hf52", "isotope": "Hf-177", "isotropic": 60.6, "principal_values": [53.5, 53.9, 74.4]}], "localised_orbitals": [{"eV": 1.47, "spin": "down", "filling": 0.0, "share_on_the_near_atoms": 0.62, "largest_shares": {"O160": 0.55, "O95": 0.25}}, {"eV": 1.77, "spin": "up", "filling": 0.0, "share_on_the_near_atoms": 0.56, "largest_shares": {"W17": 0.15, "W20": 0.14, "W6": 0.11, "W41": 0.05}}, {"eV": 1.77, "spin": "down", "filling": 0.0, "share_on_the_near_atoms": 0.56, "largest_shares": {"W17": 0.14, "W20": 0.14, "W6": 0.11, "W41": 0.05}}], "included_correction_for_periodic_images_eV": 0.03}, {"charge": "0", "net_spin_moment_mu_B": 0, "atoms": [{"atom": "F199", "bonds_angstrom": {"W20": 2.147, "W17": 2.164, "W6": 2.213}, "bond_angles_degrees": [92.5, 93.9, 94.4], "iao_charge": -0.43}, {"atom": "F200", "bonds_angstrom": {"Hf69": 1.961}, "iao_charge": -0.56}, {"atom": "W20", "bonds_angstrom": {"F199": 2.147, "S11": 2.371, "S22": 2.373, "S10": 2.392, "S21": 2.394, "S8": 2.395}, "iao_charge": 0.58, "iao_charge_in_the_clean_stack": 0.43}, {"atom": "W6", "bonds_angstrom": {"F199": 2.213, "S3": 2.369, "S2": 2.384, "S28": 2.385, "S27": 2.393, "S8": 2.404}, "iao_charge": 0.57, "iao_charge_in_the_clean_stack": 0.43}, {"atom": "W17", "bonds_angstrom": {"F199": 2.164, "S40": 2.368, "S19": 2.378, "S39": 2.398, "S18": 2.399, "S8": 2.401}, "iao_charge": 0.57, "iao_charge_in_the_clean_stack": 0.42}, {"atom": "Hf49", "bonds_angstrom": {"O131": 1.996, "O115": 2.11, "O96": 2.112, "O152": 2.112, "O109": 2.183, "O134": 2.217}, "iao_charge": 1.6, "iao_charge_in_the_clean_stack": 1.61}, {"atom": "O189", "bonds_angstrom": {"H196": 0.959, "Hf81": 2.168, "Hf82": 2.222}, "bond_angles_degrees": [88.2, 105.0, 116.7], "iao_charge": -0.79, "iao_charge_in_the_clean_stack": -0.79}], "distances_across_the_defect_angstrom": {"W6–W17": 3.16, "W20–W17": 3.16, "W20–W6": 3.19}, "new_bonds_angstrom": {"W6–F199": 2.21, "W17–F199": 2.16, "W20–F199": 2.15, "Hf69–F200": 1.96, "Hf77–O160": 2.4}, "broken_bonds_angstrom": {"Hf49–O189": 3.02}, "largest_move_of_a_host_atom_angstrom": {"within 5 Å": 0.64, "beyond": 0.71}, "localised_orbitals": [{"eV": 1.8, "spin": "both", "filling": 0.0, "share_on_the_near_atoms": 0.55, "largest_shares": {"W17": 0.14, "W20": 0.13, "W6": 0.11, "W41": 0.05}}, {"eV": 1.94, "spin": "both", "filling": 0.0, "share_on_the_near_atoms": 0.7, "largest_shares": {"W6": 0.21, "W17": 0.14, "W20": 0.13, "F199": 0.05}}, {"eV": 2.05, "spin": "both", "filling": 0.0, "share_on_the_near_atoms": 0.63, "largest_shares": {"W17": 0.15, "W6": 0.12, "W20": 0.11, "F199": 0.09}}], "included_correction_for_periodic_images_eV": -0.1, "near_atoms_angstrom": {"F199": [0.04, 0.41, -0.84], "F200": [-0.56, -0.73, 1.16], "W6": [-1.56, -0.57, -2.02], "W17": [1.6, -0.55, -1.99], "S39": [1.56, -2.35, -0.41], "S27": [-1.59, -2.4, -0.47], "W20": [0.03, 2.19, -2.03], "O160": [-1.22, 1.43, 2.44], "S2": [-3.07, 0.33, -0.41], "S18": [3.13, 0.36, -0.38], "Hf69": [-0.75, -0.49, 3.1], "S10": [-1.52, 3.08, -0.44], "S21": [1.56, 3.09, -0.43], "O124": [1.33, 0.01, 3.27], "S8": [0.03, 0.35, -3.57], "O178": [0.46, -2.34, 2.91], "W38": [0.01, -3.28, -2.0], "O190": [-1.98, -2.32, 2.93], "W9": [-3.11, 2.16, -1.96], "W32": [3.17, 2.17, -1.95], "S40": [1.63, -2.37, -3.51], "S28": [-1.58, -2.38, -3.57], "S3": [-3.16, 0.32, -3.52], "S19": [3.22, 0.34, -3.49], "S11": [-1.56, 3.1, -3.55], "S22": [1.62, 3.11, -3.54], "O166": [-2.81, 0.02, 4.19], "O109": [1.77, -2.58, -6.5], "H196": [5.75, -3.73, -5.28], "O131": [4.24, -1.61, -7.39], "O189": [5.42, -3.51, -6.15], "Hf49": [3.15, -3.12, -8.11], "O115": [1.83, -1.72, -8.97], "O152": [1.36, -4.24, -8.27], "Hf82": [-6.23, -1.89, -7.26], "O96": [4.01, -5.05, -8.07], "O134": [3.32, -3.74, 9.42], "Hf81": [-6.31, -4.94, -7.48]}}, {"charge": "−1", "net_spin_moment_mu_B": 1, "atoms": [{"atom": "F199", "bonds_angstrom": {"W20": 2.082, "W17": 2.104}, "bond_angles_degrees": [96.4], "iao_charge": -0.46}, {"atom": "F200", "bonds_angstrom": {"Hf69": 1.94}, "iao_charge": -0.53}, {"atom": "W20", "bonds_angstrom": {"F199": 2.082, "S22": 2.374, "S10": 2.386, "S11": 2.389, "S21": 2.392, "S8": 2.395}, "iao_charge": 0.59, "iao_charge_in_the_clean_stack": 0.43}, {"atom": "W6", "bonds_angstrom": {"S3": 2.357, "S28": 2.374, "S8": 2.376, "S2": 2.385, "S27": 2.389}, "iao_charge": 0.45, "iao_charge_in_the_clean_stack": 0.43}, {"atom": "W17", "bonds_angstrom": {"F199": 2.104, "S19": 2.379, "S40": 2.386, "S39": 2.396, "S8": 2.396, "S18": 2.398}, "iao_charge": 0.58, "iao_charge_in_the_clean_stack": 0.42}, {"atom": "Hf49", "bonds_angstrom": {"O131": 1.993, "O96": 2.111, "O152": 2.114, "O115": 2.12, "O109": 2.172, "O134": 2.231}, "iao_charge": 1.6, "iao_charge_in_the_clean_stack": 1.61}, {"atom": "O189", "bonds_angstrom": {"H196": 0.959, "Hf81": 2.16, "Hf82": 2.225}, "bond_angles_degrees": [88.4, 109.6, 120.6], "iao_charge": -0.79, "iao_charge_in_the_clean_stack": -0.79}], "distances_across_the_defect_angstrom": {"W20–W17": 3.12, "W6–W17": 3.26, "W20–W6": 3.3}, "new_bonds_angstrom": {"W17–F199": 2.1, "W20–F199": 2.08, "Hf69–F200": 1.94, "Hf77–O160": 2.36}, "broken_bonds_angstrom": {"Hf49–O189": 2.93}, "largest_move_of_a_host_atom_angstrom": {"within 5 Å": 0.81, "beyond": 0.77}, "hirshfeld_spins": {"W6": 0.69}, "hyperfine_couplings_MHz": [{"atom": "F199", "isotope": "F-19", "isotropic": 417.5, "principal_values": [324.4, 326.5, 601.7]}, {"atom": "W6", "isotope": "W-183", "isotropic": 23.1, "principal_values": [-15.5, 16.9, 67.9]}, {"atom": "F200", "isotope": "F-19", "isotropic": 18.3, "principal_values": [11.1, 11.7, 31.9]}, {"atom": "W20", "isotope": "W-183", "isotropic": -2.5, "principal_values": [-5.8, -1.9, 0.3]}], "localised_orbitals": [{"eV": 0.66, "spin": "up", "filling": 1.0, "share_on_the_near_atoms": 0.75, "largest_shares": {"W6": 0.44, "F199": 0.08}}, {"eV": 2.28, "spin": "down", "filling": 0.0, "share_on_the_near_atoms": 0.6, "largest_shares": {"W6": 0.18, "W17": 0.12, "W20": 0.07, "F199": 0.06}}, {"eV": 2.28, "spin": "up", "filling": 0.0, "share_on_the_near_atoms": 0.42, "largest_shares": {"W17": 0.11, "W20": 0.11, "W6": 0.07, "W41": 0.05}}, {"eV": 2.34, "spin": "down", "filling": 0.0, "share_on_the_near_atoms": 0.45, "largest_shares": {"W6": 0.12, "W20": 0.1, "W17": 0.09, "W41": 0.06}}], "included_correction_for_periodic_images_eV": 0.01}, {"charge": "−2", "net_spin_moment_mu_B": 0, "atoms": [{"atom": "F199", "bonds_angstrom": {"W20": 2.076, "W17": 2.127}, "bond_angles_degrees": [92.5], "iao_charge": -0.48}, {"atom": "F200", "bonds_angstrom": {"Hf69": 1.921}, "iao_charge": -0.51}, {"atom": "W20", "bonds_angstrom": {"F199": 2.076, "S22": 2.378, "S10": 2.385, "S21": 2.399, "S8": 2.402, "S11": 2.409}, "iao_charge": 0.58, "iao_charge_in_the_clean_stack": 0.43}, {"atom": "W6", "bonds_angstrom": {"S8": 2.347, "S3": 2.36, "S28": 2.363, "S27": 2.39, "S2": 2.395}, "iao_charge": 0.3, "iao_charge_in_the_clean_stack": 0.43}, {"atom": "W17", "bonds_angstrom": {"F199": 2.127, "S8": 2.388, "S19": 2.392, "S39": 2.395, "S40": 2.403, "S18": 2.415}, "iao_charge": 0.57, "iao_charge_in_the_clean_stack": 0.42}], "distances_across_the_defect_angstrom": {"W20–W17": 3.04, "W6–W17": 3.16, "W20–W6": 3.27}, "new_bonds_angstrom": {"W17–F199": 2.13, "W20–F199": 2.08, "Hf69–F200": 1.92, "Hf77–O160": 2.33}, "largest_move_of_a_host_atom_angstrom": {"within 5 Å": 1.15, "beyond": 1.1}, "localised_orbitals": [{"eV": 1.54, "spin": "both", "filling": 1.0, "share_on_the_near_atoms": 0.72, "largest_shares": {"W6": 0.38, "F199": 0.07, "W17": 0.07}}], "included_correction_for_periodic_images_eV": 0.14}, {"charge": "−3", "net_spin_moment_mu_B": 1, "atoms": [{"atom": "F199", "bonds_angstrom": {"W20": 2.133, "W17": 2.147}, "bond_angles_degrees": [79.5], "iao_charge": -0.52}, {"atom": "F200", "bonds_angstrom": {"Hf69": 1.906}, "iao_charge": -0.5}, {"atom": "W20", "bonds_angstrom": {"F199": 2.133, "S8": 2.396, "S22": 2.402, "S10": 2.412, "S11": 2.427, "S21": 2.445}, "iao_charge": 0.58, "iao_charge_in_the_clean_stack": 0.43}, {"atom": "W6", "bonds_angstrom": {"S3": 2.355, "S8": 2.361, "S28": 2.376, "S2": 2.404, "S27": 2.407}, "iao_charge": 0.32, "iao_charge_in_the_clean_stack": 0.43}, {"atom": "W17", "bonds_angstrom": {"F199": 2.147, "S8": 2.393, "S19": 2.411, "S40": 2.428, "S39": 2.435, "S18": 2.457}, "iao_charge": 0.55, "iao_charge_in_the_clean_stack": 0.42}], "distances_across_the_defect_angstrom": {"W20–W17": 2.74, "W6–W17": 3.02, "W20–W6": 3.08}, "new_bonds_angstrom": {"W17–F199": 2.15, "W20–F199": 2.13, "Hf69–F200": 1.91, "Hf77–O160": 2.31}, "largest_move_of_a_host_atom_angstrom": {"within 5 Å": 0.63, "beyond": 0.51}, "hirshfeld_spins": {"W17": 0.23, "W6": 0.22, "W45": 0.12, "W23": 0.08}, "hyperfine_couplings_MHz": [{"atom": "F199", "isotope": "F-19", "isotropic": 56.7, "principal_values": [13.0, 17.4, 139.9]}, {"atom": "W17", "isotope": "W-183", "isotropic": -27.3, "principal_values": [-45.0, -23.7, -13.2]}, {"atom": "W20", "isotope": "W-183", "isotropic": -9.4, "principal_values": [-17.6, -6.2, -4.5]}, {"atom": "W32", "isotope": "W-183", "isotropic": -12.7, "principal_values": [-17.3, -12.9, -8.0]}], "localised_orbitals": [{"eV": 0.1, "spin": "down", "filling": 1.0, "share_on_the_near_atoms": 0.47, "largest_shares": {"W6": 0.12, "W17": 0.09, "W38": 0.09, "W9": 0.05}}, {"eV": 1.34, "spin": "up", "filling": 1.0, "share_on_the_near_atoms": 0.62, "largest_shares": {"W6": 0.29, "F199": 0.07, "W17": 0.06}}, {"eV": 1.64, "spin": "down", "filling": 1.0, "share_on_the_near_atoms": 0.62, "largest_shares": {"W6": 0.25, "W17": 0.07, "F199": 0.07, "W20": 0.05}}, {"eV": 2.16, "spin": "up", "filling": 1.0, "share_on_the_near_atoms": 0.59, "largest_shares": {"W17": 0.17, "W6": 0.1, "W45": 0.08, "W20": 0.08}}, {"eV": 2.85, "spin": "down", "filling": 0.0, "share_on_the_near_atoms": 0.57, "largest_shares": {"W17": 0.13, "W20": 0.11, "W6": 0.07, "W23": 0.06}}], "included_correction_for_periodic_images_eV": 0.25}], "higher_forms_with_the_passivant": {"charge +1": {"r²SCAN": [{"eV_higher": 0.87, "net_spin_moment_mu_B": 1, "new_bonds_angstrom": {"W6–F200": 1.99, "W17–F199": 2.07, "W20–F199": 2.07}}, {"eV_higher": 0.93, "net_spin_moment_mu_B": 1, "new_bonds_angstrom": {"W6–F200": 2.06, "W17–F199": 1.99, "W20–F200": 2.08}}, {"eV_higher": 1.89, "net_spin_moment_mu_B": 1, "new_bonds_angstrom": {"W6–F200": 2.11, "W17–F199": 1.99, "W17–F200": 2.14, "W20–F199": 2.04, "W32–F199": 2.12}}]}, "charge 0": {"r²SCAN": [{"eV_higher": 0.84, "net_spin_moment_mu_B": 0, "new_bonds_angstrom": {"W6–F200": 2.04, "W17–F199": 2.07, "W20–F199": 2.07}}, {"eV_higher": 0.91, "net_spin_moment_mu_B": 0, "new_bonds_angstrom": {"W6–F200": 2.06, "W17–F199": 2.02, "W20–F200": 2.08}}, {"eV_higher": 1.02, "net_spin_moment_mu_B": 0, "new_bonds_angstrom": {"W6–F199": 2.06, "W17–F199": 2.08, "W20–F200": 1.98}}]}, "charge −1": {"r²SCAN": [{"eV_higher": 0.05, "net_spin_moment_mu_B": 1, "new_bonds_angstrom": {"W6–F199": 2.14, "W20–F199": 2.08, "Hf69–F200": 1.94, "Hf77–O160": 2.4}}, {"eV_higher": 0.11, "net_spin_moment_mu_B": 1, "new_bonds_angstrom": {"W6–F199": 2.13, "W17–F199": 2.09, "Hf69–F200": 1.93, "Hf77–O160": 2.35}}, {"eV_higher": 1.44, "net_spin_moment_mu_B": 1, "new_bonds_angstrom": {"W6–F200": 2.04, "W17–F199": 2.03, "W20–F200": 2.14}}]}, "charge −2": {"r²SCAN": [{"eV_higher": 0.1, "net_spin_moment_mu_B": 0, "new_bonds_angstrom": {"W6–F199": 2.16, "W20–F199": 2.06, "Hf69–F200": 1.92, "Hf77–O160": 2.38}}, {"eV_higher": 0.21, "net_spin_moment_mu_B": 0, "new_bonds_angstrom": {"W6–F199": 2.12, "W17–F199": 2.1, "Hf69–F200": 1.91, "Hf77–O160": 2.3}}, {"eV_higher": 1.65, "net_spin_moment_mu_B": 0, "new_bonds_angstrom": {"W6–F200": 2.02, "W17–F199": 2.09}}]}, "charge −3": {"r²SCAN": [{"eV_higher": 0.18, "net_spin_moment_mu_B": 1, "new_bonds_angstrom": {"W17–F199": 2.25, "W20–F199": 2.07, "Hf69–F200": 1.91, "Hf77–O160": 2.34}}, {"eV_higher": 0.22, "net_spin_moment_mu_B": 1, "new_bonds_angstrom": {"W17–F199": 2.15, "W20–F199": 2.09, "Hf69–F200": 1.92, "Hf77–O160": 2.34}}, {"eV_higher": 0.26, "net_spin_moment_mu_B": 1, "new_bonds_angstrom": {"W6–F199": 2.12, "W17–F199": 2.17, "Hf69–F200": 1.91, "Hf77–O160": 2.32}}, {"eV_higher": 0.3, "net_spin_moment_mu_B": 1, "new_bonds_angstrom": {"W6–F199": 2.24, "W20–F199": 2.05, "Hf69–F200": 1.91, "Hf77–O160": 2.35}}]}}, "run_times": ["r²SCAN relaxation in our DFT code, 15 runs (197 to 198 atoms): 143 to 522 s each on 16 vCPUs (AMD EPYC).", "search of the defect's forms with the learned potential PET-MAD, 6 runs (197 to 199 atoms): 118 to 399 s each on 16 vCPUs (AMD EPYC, Intel Xeon).", "r²SCAN single point with a search for lower states in our DFT code, 5 runs (197 to 198 atoms): 217 to 1,332 s each on 16 vCPUs (AMD EPYC, Intel Xeon).", "r²SCAN rough single points on the proposed forms in our DFT code, 13 runs (197 to 199 atoms): 56 to 235 s each on 16 vCPUs (AMD EPYC, AMD EPYC 9755, Intel Xeon, Intel Xeon 6975P-C, Intel Xeon Platinum 8488C).", "relaxations with a learned potential, and not DFT, 22 runs (197 to 199 atoms): 4 to 15 s each on one shared H100.", "HSE06 relaxation in our DFT code (198 atoms): 1,190 s on 16 vCPUs (AMD EPYC).", "HSE06 single point with a search for lower states in our DFT code, 3 runs (197 to 198 atoms): 57 to 67 s each on one H200.", "HSE06 relaxation in our DFT code, 4 runs (197 atoms): 23 to 72 s each on one H200.", "HSE06 relaxation in our DFT code, 9 runs (197 to 199 atoms): 23 to 57 s each on one H100.", "HSE06 single point with a search for lower states in our DFT code, 8 runs (197 to 199 atoms): 51 to 87 s each on one H100.", "HISS single point with a search for lower states in our DFT code, 2 runs (197 atoms): 81 to 99 s each on one H200.", "HISS single point with a search for lower states in our DFT code, 8 runs (197 to 199 atoms): 67 to 162 s each on one H100.", "TASK single point with a search for lower states in our DFT code, 2 runs (197 atoms): 26 to 27 s each on one H200.", "TASK single point with a search for lower states in our DFT code (198 atoms): 602 s on 16 vCPUs (AMD EPYC).", "TASK single point with a search for lower states in our DFT code, 7 runs (197 to 199 atoms): 17 to 28 s each on one H100.", "r²SCAN relaxation in our DFT code, 100 runs (198 to 199 atoms): 15 to 76 s each on one H100.", "r²SCAN single point with a search for lower states in our DFT code, 7 runs (199 atoms): 16 to 29 s each on one H100."]}